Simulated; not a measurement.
{"formula": "Ba2EuReO6", "space_group": "Fm-3m", "property": "optical response and colour of a metal", "method": {"name": "r²SCAN", "program": "dft", "known_error": "In our tests on 21 metals, its reflectance near 633 nm missed the measured one by 4 percentage points in the median, but by 19 to 28 in copper, TiN and AuAl₂, and in an earlier test by 38 in VN."}, "notes": ["The spectrum is that of independent particles, without local fields or spin–orbit coupling. The free electrons' damping isn't calculated, but taken as 0.1 eV. The transitions between bands are smeared by 0.1 eV, and their lifetimes, which would smooth peaks and dips, are left out.", "A reflectance is a flat surface's at normal incidence, and the colour is that of its mirror reflection in daylight. They and ε are means over polarisations. The film is free-standing and has that mean ε, and the sunlight is AM1.5G. The sphere is far smaller than the wavelength, and a value for a range is a mean over photon energy.", "These are the figures of the magnetic order that is given, and can change much with that order. The plasma energy and colour can be far off if the moments are false. r²SCAN misplaces the f levels of Eu, so the transitions from or to them are unreliable.", "The lowest plasmon is taken as the first energy at which ε₁ rises through zero with an ε₂ under 2, or under 5 if that zero is sharp. The strongest peak of energy loss can lie far higher.", "The remaining notes are on the crystal's structure and ground state.", "r²SCAN puts Eu's filled 4f levels too high, which narrows the gap of a compound of divalent Eu or closes it, and its volume can be 5% too small. It also binds trivalent Eu too weakly, by about 0.6 eV for each Eu atom beyond its usual error, in our test against measurement.", "Without a U, r²SCAN can turn an insulating oxide or halide with moments into a metal.", "The magnetic orders were compared without spin–orbit coupling, which is strong on Re, and can change which is lowest.", "r²SCAN can give a metal moments that are too large, or that the real one lacks, and can choose the wrong order."], "caution": "The crystal's structure or ground state is in some doubt; see the notes after the results.", "values": {"unscreened_plasma_energy_of_free_electrons_eV": 1.66, "lowest_plasmon_eV": 1.34, "interband_onset_eV": null, "width_of_clear_window_above_plasmon_eV": 2.25, "reflectance_percent": {"450 nm": 14, "550 nm": 10, "633 nm": 7, "650 nm": 7}, "permittivity_at_633_nm": {"ε1": 3.0, "ε2": 0.04}, "interband_ε2": {"0.5 eV": 26, "0.75 eV": 15, "1 eV": 0.22, "1.25 eV": 0.01, "1.5 eV": 0.0, "2 eV": 0.0, "3 eV": 0.09, "5 eV": 3.4}, "colour_CIELAB": {"L*": 37, "a*": -2, "b*": -10, "C*": 10}, "sunlight_absorbed_by_an_opaque_piece_percent": 69, "daylight_through_a_10_nm_film_percent": 97, "absorption_of_a_small_sphere_in_water_um2_per_um3": {"400 to 700 nm": 0.26, "700 to 1350 nm": 19}, "mean_interband_ε2_from_800_to_2500_nm": 8.0}, "structure": {"cell": {"a": 8.503}, "sites": [["Ba", "8c", 0.25, 0.25, 0.25], ["Eu", "4a", 0, 0, 0], ["Re", "4b", 0.5, 0.5, 0.5], ["O", "24e", 0.2724, 0, 0]], "relaxed_in": "r²SCAN", "starting_structure": "a calculated one from the Materials Project"}, "ground_state": {"method": "r²SCAN", "program": "dft", "energy_above_hull_meV_per_atom": 0, "magnetic_order": "ferromagnetic"}, "notes_on_the_results": {"notes": ["The mean ε₁ first rises through zero at 0.33 eV, but with an ε₂ of 16 that is too damped to count as a plasmon. The lowest zero that is sharp, or has little loss, is the plasmon at 1.34 eV.", "Up to 8 eV, the mean ε₂ of the transitions between bands has local peaks of 35 at 0.6 eV and 7.0 at 4.6 eV. It is already over 1 at 0.3 eV, the lowest energy that is looked at, so no onset is given. But it falls under 1 higher up. Counting only energies below 5 eV, it stays there longest from 0.92 eV, and that stretch ends at 3.59 eV. It stays under 1 from the plasmon up to 3.59 eV, which is a clear window of 2.25 eV.", "Between 0.5 and 5 eV, a small sphere of it in water absorbs with its most prominent peak at 1.09 eV, where its cross-section for each volume is 361 μm² per μm³ and ε is −3.4 + 0.29i. The sphere's plasmon needs ε₁ near −3.5 and a small ε₂.", "The remaining notes are on the crystal's structure and ground state.", "Its Eu has a moment of about 6 μB, which marks it as trivalent, or nearly so. The real trivalent ion has no moment in its ground state, since its orbital moment, which is left out here, cancels its spin. r²SCAN also puts its one empty majority-spin 4f level at or just above the Fermi level, which closes any real gap or makes it far too narrow.", "The Re ions lie on a symmetry axis and, by a rough count from the net moment, may have their d level partly filled. Uniform strains that split it led to no clearly lower state, but no run started from a Jahn–Teller distortion that alternates from ion to ion. So r²SCAN could have missed a gap that needs such a distortion, or an order of the orbitals or charges."]}, "run_times": {"this_property": ["r²SCAN single point with independent-particle optics (10 atoms, 8×8×8 k-mesh, 74 empty bands, spin-polarised): 19 min on 4 vCPUs (AMD EPYC)."]}}